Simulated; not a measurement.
{"formula": "Nb3Ge", "space_group": "Pm-3n", "property": "the elastic constants, and the bulk, shear and Young's moduli, in a hybrid", "method": {"name": "small strains in a hybrid, starting from the crystal as relaxed in B3LYP", "program": "dft", "run_in": "B3LYP", "as_run": ["The DFT code strained the relaxed crystal in B3LYP. Its stresses are corrected for a coarse k-mesh by runs of r²SCAN. r²SCAN has next to no gap there, so that correction is rough. With unscreened exchange a metal's shear constants may be further off."], "in_general": "The crystal is strained slightly along each independent direction, in the hybrid that relaxed it and its own magnetic order. Each cell's atoms are relaxed on a coarse k-mesh, and r²SCAN's change of stress on a fine one corrects for that, except in a magnetic or correlated insulator, or where a strain nearly closes r²SCAN's gap. The moduli are Hill's means at 0 K. The DFT code relaxes the crystal and each strained cell's atoms, and gives the stresses. Our own scripts combine them and fit the constants.", "caveats": ["Those differ slightly, which adds to the error of any difference between the runs, and can by itself fail a check."]}, "caution": "Some of these results are doubtful; see the notes after them.", "values": {"bulk_modulus_in_GPa": 179, "shear_modulus_in_GPa": 26, "Young's_modulus_in_GPa": 76}, "structure": {"cell": {"a": 5.188}, "sites": [["Nb", "6c", 0.25, 0, 0.5], ["Ge", "2a", 0, 0, 0]], "relaxed_in": "B3LYP", "starting_structure": "a calculated one from the Materials Project"}, "notes_on_the_results": {"notes": ["The DFT code strained the relaxed crystal in B3LYP. Its stresses are corrected for a coarse k-mesh by runs of r²SCAN. r²SCAN has next to no gap there, so that correction is rough. With unscreened exchange a metal's shear constants may be further off.", "Elastic constants in GPa (atoms relaxed under strains of about 2%): C₁₁ = 199, C₁₂ = 168, C₄₄ = 38.0.", "A polycrystal, by Hill's mean: bulk modulus 179 GPa, shear modulus 26.5 GPa, Young's modulus 75.7 GPa, Poisson's ratio 0.43.", "With 128 k-points on the coarse mesh in place of 125, the bulk and shear moduli are 180 and 28.0 GPa, and single strains' stiffnesses move by up to 7%.", "Held at the hybrid's lattice and not its own, and with its atoms relaxed, r²SCAN gives a bulk modulus of 168 GPa and a shear modulus of 51.4 GPa."], "on_the_method": {"caveats": ["With 128 k-points on the coarse mesh in place of 125, the bulk and shear moduli are 180 and 28.0 GPa, and single strains' stiffnesses move by up to 7%."]}}, "run_times": {"this_calculation": ["r²SCAN relaxation in a fixed cell for the elastic constants, 3 runs (8 atoms, 13×13×13 k-mesh): from 8 s (1 step) to 2.1 min (6 steps) on 16 vCPUs, summing to 3.8 min.", "B3LYP relaxation in a fixed cell for the elastic constants, 2 runs (8 atoms, 5×5×5 k-mesh): 91 s (4 steps) and 3.0 min (6 steps) on 16 vCPUs (AMD EPYC).", "r²SCAN single point for the elastic constants, 4 runs (8 atoms): from 6 s (5×5×5 k-mesh) to 7 s (128 k-points) on 4 vCPUs (Intel Xeon), summing to 26 s.", "r²SCAN single point for the elastic constants, 2 runs (8 atoms, 13×13×13 k-mesh): 11 to 12 s each on 16 vCPUs (AMD EPYC).", "B3LYP single point for the elastic constants, 2 runs (8 atoms, 128 k-points): 56 s to 1.8 min each on 16 vCPUs.", "Together these used 3.1 vCPU-hours."]}}